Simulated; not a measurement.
{"formula": "ZrTi5Fe6", "space_group": "Cmmm", "property": "Bader charges", "method": {"name": "r²SCAN, with Bader's analysis of the density", "program": "our DFT code", "known_error": "In our tests on over 100 crystals, our DFT code's and VASP's mean charges of an element differed by 0.01 e in the median, and by about 0.3 e at most, in perchlorates, where our DFT code's match a calculation with all the electrons."}, "notes": ["A Bader charge is not an oxidation state: in a salt it's usually smaller, and in an alloy it also counts how the atoms share the space.", "Our own script averages the atoms' charges, and gives any maximum of the density on a bond between two like atoms of a non-metal or metalloid to those atoms.", "Electrons between the atoms, as in an electride, count as an atom's unless the density has a maximum there.", "The remaining notes are on the crystal's structure and ground state.", "r²SCAN puts the magnetic metals Cr, Fe and Co too low in energy beside many of their compounds, so one that has been made can seem unstable, most of all where that element is among its competing phases."], "values": {"mean_charges_e": {"Zr": 1.3, "Ti": 1.31, "Fe": -1.31}, "mean_basin_volumes_Å3": {"Zr": 12.7, "Ti": 9.6, "Fe": 16.3}}, "structure": {"cell": {"a": 4.208, "b": 12.637, "c": 5.956}, "sites": [["Zr", "2a", 0, 0, 0], ["Ti", "2d", 0, 0, 0.5], ["Ti", "4i", 0, 0.3298, 0], ["Ti", "4j", 0, 0.3331, 0.5], ["Fe", "4l", 0, 0.5, 0.2588], ["Fe", "8n", 0, 0.1698, 0.2543]], "relaxed_in": "r²SCAN", "starting_structure": "a calculated one from the Alexandria database"}, "ground_state": {"method": "r²SCAN", "program": "our DFT code", "energy_above_hull_meV_per_atom": 58, "magnetic_order": "none"}, "run_times": {"this_property": ["Our DFT code, r²SCAN single point with Bader charges (12 atoms, 540 k-points): 61 s on 4 vCPUs (Intel Xeon)."]}}